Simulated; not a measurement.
{"formula": "BaSe", "space_group": "Fm-3m", "property": "the elastic constants, and the bulk, shear and Young's moduli", "method": {"name": "small strains, starting from the crystal as relaxed in LAK", "program": "VASP 6.6.1", "run_in": "LAK", "as_run": ["VASP strained the relaxed crystal, in LAK."], "in_general": "The cell is strained slightly along each independent direction, its atoms are relaxed, and the elastic constants are read from the stresses, in the ground state's own method and magnetic order. The moduli are Hill's means for a dense polycrystal at 0 K. They say how a perfect crystal gives at first, and nothing of when it yields or breaks. Our DFT code, VASP or ABINIT gives the forces and stresses, and our own scripts fit the constants to them. Outside our DFT code they also relax the atoms, and they correct VASP's stress for its cutoff."}, "notes": ["VASP strained the relaxed crystal, in LAK."], "structure": {"cell": {"a": 6.714}, "sites": [["Ba", "4a", 0, 0, 0], ["Se", "4b", 0.5, 0.5, 0.5]], "relaxed_in": "LAK", "starting_structure": "a measured one from the Crystallography Open Database"}, "values": {"bulk_modulus_in_GPa": 39, "shear_modulus_in_GPa": 23, "Young's_modulus_in_GPa": 58}, "notes_on_the_results": {"notes": ["Elastic constants in GPa (atoms relaxed under strains of about 1%): C₁₁ = 87.4, C₁₂ = 15.1, C₄₄ = 17.0.", "A polycrystal, by Hill's mean: bulk modulus 39.2 GPa, shear modulus 23.1 GPa, Young's modulus 57.9 GPa, Poisson's ratio 0.25."]}, "run_times": {"this_calculation": ["The learned potential PET-OMat, finite-difference Hessian to precondition DFT's relaxation, 2 runs (2 atoms): 1 s each on 4 vCPUs (AMD EPYC).", "VASP, LAK relaxation in a fixed cell for the elastic constants, 2 runs (2 atoms, 6×6×6 k-mesh, 1 step): 49 to 50 s each on 4 vCPUs (AMD EPYC).", "Together these used 6.7 vCPU-minutes."]}}